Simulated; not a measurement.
{"formula": "BaPtO3", "space_group": "P6_3mc", "property": "Pockels effect", "method": {"name": "r²SCAN perturbation theory for χ⁽²⁾, the Raman tensors, the Born charges and the vibrations at Γ, in a clamped cell at 0 K and at low optical frequency", "program": "The DFT code, with our own scripts for combining those by Veithen, Gonze and Ghosez's formula", "known_error": "In our tests on ten bulk crystals with gaps over 1.5 eV in r²SCAN, a main entry was typically 16% from the measured one and 0.6 to 1.3 times it, but three or four times off against films of AlN and GaN, and other entries were rougher."}, "notes": ["r is in Voigt's notation, with x along a and z along c. Symmetry gives the entries that aren't listed, and all change sign in the inverted crystal.", "Each largest value is over all polarisations of the light and directions of the field. The field's sense, which isn't given, is the one that makes r positive, and its parts' signs follow that.", "A field E changes the refractive index n by −n³rE/2.", "The values leave out spin–orbit coupling.", "The remaining notes are on the crystal's structure and ground state.", "In our tests on compounds of Rh, Ir, Pd, Pt or Au with oxygen or a halogen, the gap in r²SCAN was typically 30 to 50% narrower than HSE06's, which may itself be too wide.", "With spin–orbit coupling a gap in r²SCAN is usually too narrow, so it needn't be nearer the real one than the gap without."], "caution": "The crystal's structure or ground state is in some doubt; see the notes after the results.", "structure": {"cell": {"a": 5.703, "c": 5.557}, "sites": [["Ba", "2b", "1/3", "2/3", 0], ["Pt", "2a", 0, 0, 0.1271], ["O", "6c", 0.1502, 0.8498, 0.3757]], "relaxed_in": "r²SCAN", "starting_structure": "a calculated one from the Alexandria database"}, "values": {"largest_r_pm_per_V": 1.26, "largest_n3r_pm_per_V": 17.6, "largest_n3r_over_the_permittivity_along_the_field_pm_per_V": 1.13, "of_the_largest_r": {"light_polarised": "at θ = 46° from z, at any φ", "field": "at θ = 32° from z and at the light's φ", "electrons_part_pm_per_V": 0.45, "ions_part_pm_per_V": 0.81, "clamped_permittivity_along_the_field": 14.7, "vibrations_that_give_most": [{"frequency_cm-1": 74, "part_pm_per_V": 0.51, "kinetic_energy": "64% on Ba and 30% on Pt"}, {"frequency_cm-1": 104, "part_pm_per_V": 0.27, "kinetic_energy": "64% on Ba and 29% on Pt"}, {"frequency_cm-1": 480, "part_pm_per_V": 0.23, "kinetic_energy": "82% on O and 18% on Pt"}]}, "of_the_largest_n3r": {"light_polarised": "along c", "field": "along c", "refractive_index": 2.519, "r_pm_per_V": 1.1, "electrons_part_pm_per_V": 0.35, "ions_part_pm_per_V": 0.75, "vibrations_that_give_most": [{"frequency_cm-1": 74, "part_pm_per_V": 0.67, "kinetic_energy": "64% on Ba and 30% on Pt"}, {"frequency_cm-1": 480, "part_pm_per_V": 0.24, "kinetic_energy": "82% on O and 18% on Pt"}]}, "of_the_largest_n3r_over_the_permittivity": {"light_polarised": "at θ = 18° from z, at any φ", "field": "at θ = 36° from z and at the light's φ", "refractive_index": 2.444, "r_pm_per_V": 1.11, "electrons_part_pm_per_V": 0.37, "ions_part_pm_per_V": 0.74, "clamped_permittivity_along_the_field": 14.4, "vibrations_that_give_most": [{"frequency_cm-1": 74, "part_pm_per_V": 0.52, "kinetic_energy": "64% on Ba and 30% on Pt"}, {"frequency_cm-1": 480, "part_pm_per_V": 0.2, "kinetic_energy": "82% on O and 18% on Pt"}]}, "r_pm_per_V": {"r33": 1.1, "r13": 1.04, "r51": 0.66}, "electrons_parts_pm_per_V": {"r33": 0.35, "r13": 0.4, "r51": 0.25}, "ions_parts_pm_per_V": {"r33": 0.75, "r13": 0.64, "r51": 0.41}, "refractive_indices_for_light_polarised": {"across c": 1.966, "along c": 2.519}}, "ground_state": {"method": "r²SCAN", "program": "dft", "energy_above_hull_meV_per_atom": 23, "magnetic_order": "none"}, "notes_on_the_results": {"notes": ["The electrons' response keeps r²SCAN's own gap, which is about 2.4 eV on its k-mesh, though a mesh can miss the band edges. The cell is clamped, as above its acoustic resonances, so the part that a piezoelectric strain adds is left out.", "The remaining notes are on the crystal's structure and ground state.", "The crystal lies 23 meV per atom above another structure of this formula, one built by analogy with a form of BaMnO₃, in space group P6_3cm."]}, "run_times": {"this_property": ["r²SCAN DFPT Raman tensors and χ⁽²⁾ with their ground state (10 atoms, 4×4×4 k-mesh, further k-points of its own for the field's response): 27 s on 16 vCPUs (AMD EPYC).", "r²SCAN DFPT Γ-point phonons, permittivity and Born charges with their ground state (10 atoms, 5×5×5 k-mesh, further k-points of its own for the field's response): 20 s on 16 vCPUs (AMD EPYC).", "Together these used 13 vCPU-minutes."]}}